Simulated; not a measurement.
{"material": "amorphous SiO₂/largely crystalline HfO₂ with an oxide layer of 75% La and 25% Mg", "family": "dipole layers between amorphous silica and largely crystalline hafnia", "design": {"dopant": "La", "codopant": "Mg", "share": 25}, "added_cations_1e14_per_cm2": {"La": 5.44, "Mg": 1.81}, "method": "Learned potentials made this structure. NEP89 quenched the two films, and PET-MAD relaxed them, and then, with every mass set to 25 u, melted the middle of the stack at 5000 K, held it at 3200 K for 4.5 ps, cooled it to 1400 K in 9 ps and then to 100 K, and relaxed it. r²SCAN at 500 eV (PAW, Γ point, dipole correction) then relaxed it for up to 12 steps, towards 0.12 eV/Å. Atoms tagged 0 stayed where the potentials put them, and those tagged 2 moved as one body. The undoped stacks' and crystalline oxides' values were calculated beforehand in the DFT code, with the same PAW files. A threshold shift is the vacuum step of a blank, which is the same stack with a layer of HfO₂, less this stack's.", "check_against_measurements": "This method missed its check: for six elements, differences between mean shifts were 0.32 V off, where 0.25 was allowed and predicting no change gives 0.44. That supports a large change's direction, and not its size. The other quantities are unchecked.", "limits": "There is no silicon channel, gate metal or fixed charge, and the layer was put at the interface by hand. The potentials have no explicit long-range electrostatics. PET-MAD's energies favour large dipoles more than r²SCAN's do, so it probably exaggerates differences between layers. The slab's free faces can set its gap. The melt's height is fixed by an assumed volume for each oxide, which the added thickness mostly repeats.", "note": "This is one small glass. Its step scatters from glass to glass by 0.6 to 1.2 V, depending on the layer, so only the mean of many is a prediction. A state's shares are as the DFT code divides it among the atoms, and another division would give other shares.", "zero_of_the_shifts": "The blank only adds HfO₂ to HfO₂, which should shift nothing, yet its vacuum step lies 0.26 ± 0.05 V from that of the stack with no layer, for an unknown cause. So the zero of these shifts is unsure by about that much, and those from the blank were mostly more negative than the measured ones.", "threshold_shift_of_all_cells_V": {"mean": -0.544, "standard_error": 0.069, "cells": 126, "mean_from_the_stack_with_no_layer": -0.279}, "r2SCAN": {"vacuum_step_hafnia_less_silica_eV": -0.5, "slab_gap_eV": 4.123, "highest_filled_state_shares": {"O": 0.93, "Si": 0.01, "Hf": 0.03, "La": 0.02, "Mg": 0.0}, "lowest_empty_state_shares": {"O": 0.4, "Si": 0.01, "Hf": 0.42, "La": 0.17, "Mg": 0.0}, "threshold_shift_V": -0.928, "largest_force_left_eV_per_angstrom": 0.12, "dopants": {"La": {"effective_coordination_number": 5.65, "oxygen_bond_angstrom": 2.459, "share_of_its_oxygens_on_Si": 0.48, "share_of_its_oxygens_on_Hf": 0.68}, "Mg": {"effective_coordination_number": 4.79, "oxygen_bond_angstrom": 2.081, "share_of_its_oxygens_on_Si": 0.4, "share_of_its_oxygens_on_Hf": 0.6}}, "Si_O_Si_bridges": 40, "oxygens_on_one_Si": 16, "O_O_bonds": 0}, "structure_from_the_learned_potentials": {"cell_angstrom": [10.5, 10.5, 29.0], "elements": "O Si Si Si O O O Si O O O Si Si O Si O Si Si Si O Si O O Si O O O Si Si O O O O O Si O O Si O O Si O O O O Si O O Si O O O O Si O Si O O O Si Si O O Si O O O O O O O O O O O O O O O Hf O O O Hf O O O Hf O O Hf O Hf O O O O Hf O O O Hf O O Hf O O Hf Hf Hf O O O Hf O Hf O O O O O Hf Hf Hf Hf O O O Hf Hf O O Hf O O O Hf Hf Hf O Hf O O O O La O O O La O Mg La Mg O O La O O La O O La", "tags": "0011110000011011100100011010011000111010011111001101010011111000110111101221211111121212122121112112222112212112212122121212211112221222112122211111111111111111111", "positions_angstrom": [[3.377, 3.662, 5.838], [4.443, 4.417, 6.822], [7.396, 6.824, 8.861], [6.915, 3.071, 13.122], [0.583, 3.245, 12.023], [4.704, 6.004, 12.81], [4.053, 10.207, 8.287], [3.452, 9.07, 7.284], [10.32, 10.194, 5.652], [0.429, 7.787, 6.935], [9.6, 4.135, 7.15], [0.197, 8.746, 13.754], [4.939, 0.263, 9.558], [0.727, 4.237, 5.194], [4.296, 4.415, 12.624], [4.472, 10.093, 10.957], [1.747, 0.4, 14.928], [1.226, 7.245, 8.283], [0.24, 4.218, 8.268], [2.932, 3.987, 13.312], [5.361, 7.169, 6.766], [0.87, 9.965, 8.107], [9.397, 2.346, 5.161], [7.636, 6.854, 14.724], [0.698, 1.22, 10.052], [4.699, 8.564, 6.38], [7.306, 9.08, 11.183], [9.644, 3.925, 5.563], [10.428, 0.563, 8.782], [4.796, 8.673, 13.282], [8.228, 8.198, 8.874], [4.219, 6.012, 6.699], [7.773, 5.666, 7.794], [6.551, 6.678, 5.774], [0.376, 4.827, 12.414], [9.564, 5.39, 11.595], [10.33, 3.611, 9.664], [0.819, 9.331, 6.606], [7.733, 3.174, 14.518], [2.749, 7.837, 8.121], [1.814, 3.294, 6.041], [7.283, 6.27, 10.416], [9.334, 9.41, 14.268], [8.897, 6.896, 15.708], [7.072, 1.642, 12.449], [1.261, 7.448, 11.334], [6.019, 4.172, 6.429], [0.948, 5.666, 8.38], [7.78, 9.567, 9.719], [9.081, 10.493, 9.488], [9.992, 1.498, 7.528], [1.472, 5.872, 11.772], [1.41, 1.772, 5.63], [3.983, 3.261, 9.789], [2.364, 9.515, 6.156], [7.235, 5.285, 6.284], [5.334, 3.436, 13.477], [2.44, 3.06, 10.174], [0.782, 7.684, 9.79], [0.917, 2.747, 10.531], [8.009, 5.643, 11.808], [4.112, 3.984, 8.347], [5.928, 7.349, 8.294], [10.37, 1.303, 5.947], [7.286, 4.252, 12.065], [6.844, 8.266, 14.824], [1.483, 3.366, 7.639], [7.852, 6.633, 13.096], [2.66, 8.197, 11.602], [4.778, 1.868, 9.657], [4.538, 4.204, 10.993], [8.346, 4.826, 5.168], [3.335, 0.366, 14.641], [3.371, 5.322, 22.022], [10.37, 0.071, 22.019], [0.27, 1.998, 17.867], [6.869, 7.849, 21.831], [5.737, 3.68, 16.98], [7.854, 8.981, 18.713], [1.885, 5.292, 18.487], [5.097, 6.505, 20.159], [0.23, 4.371, 19.332], [1.31, 1.337, 20.104], [10.371, 3.848, 23.407], [0.112, 6.508, 17.79], [8.619, 2.554, 23.779], [8.594, 1.083, 20.182], [1.62, 1.185, 22.301], [3.066, 9.531, 18.724], [5.119, 7.807, 23.787], [3.371, 3.847, 23.404], [8.848, 1.322, 16.196], [5.122, 1.184, 22.301], [1.212, 1.954, 14.894], [3.126, 1.348, 17.26], [3.924, 5.534, 15.568], [3.369, 2.596, 21.818], [6.869, 0.105, 19.604], [6.554, 1.109, 17.943], [1.624, 4.994, 23.838], [3.37, 0.069, 22.016], [8.62, 6.44, 22.318], [1.619, 2.554, 23.772], [5.479, 8.997, 19.604], [7.011, 2.278, 16.188], [8.62, 10.251, 23.835], [10.371, 5.324, 22.026], [6.87, 7.459, 19.647], [10.369, 9.104, 23.414], [1.658, 0.373, 18.343], [0.123, 4.896, 14.011], [5.12, 2.553, 23.773], [10.363, 2.599, 21.82], [0.209, 5.947, 15.719], [5.121, 4.993, 23.837], [8.924, 5.235, 18.435], [10.361, 7.851, 21.832], [8.618, 7.808, 23.793], [5.296, 1.237, 20.218], [6.869, 2.597, 21.819], [0.209, 9.422, 18.635], [8.62, 1.187, 22.304], [4.92, 5.746, 17.25], [5.122, 6.436, 22.315], [6.872, 3.846, 23.406], [1.734, 6.758, 20.121], [9.295, 4.382, 16.593], [4.896, 7.788, 16.522], [4.948, 7.13, 14.62], [3.37, 9.102, 23.41], [6.872, 5.322, 22.023], [1.621, 10.249, 23.832], [10.09, 2.482, 19.739], [5.119, 10.249, 23.833], [1.618, 7.808, 23.785], [8.622, 4.995, 23.839], [3.56, 7.905, 19.711], [10.265, 2.685, 16.114], [6.87, 9.102, 23.413], [1.448, 4.474, 16.576], [1.62, 6.437, 22.315], [6.871, 0.069, 22.019], [3.368, 7.847, 21.83], [8.744, 6.625, 20.074], [1.106, 10.242, 16.266], [4.924, 7.724, 11.132], [5.986, 0.949, 15.27], [0.806, 7.669, 14.837], [6.453, 5.856, 15.202], [3.417, 3.182, 15.44], [6.464, 10.343, 9.126], [10.5, 7.808, 19.765], [7.119, 10.093, 13.304], [3.263, 9.81, 12.732], [3.718, 4.38, 18.449], [3.25, 6.772, 18.083], [4.641, 10.194, 16.8], [6.917, 6.008, 18.201], [0.096, 8.094, 12.277], [5.687, 3.291, 19.436], [1.308, 9.984, 13.595], [8.26, 3.536, 19.155], [9.388, 9.316, 16.784]]}, "structure_after_r2SCAN": {"cell_angstrom": [10.5, 10.5, 29.0], "elements": "O Si Si Si O O O Si O O O Si Si O Si O Si Si Si O Si O O Si O O O Si Si O O O O O Si O O Si O O Si O O O O Si O O Si O O O O Si O Si O O O Si Si O O Si O O O O O O O O O O O O O O O Hf O O O Hf O O O Hf O O Hf O Hf O O O O Hf O O O Hf O O Hf O O Hf Hf Hf O O O Hf O Hf O O O O O Hf Hf Hf Hf O O O Hf Hf O O Hf O O O Hf Hf Hf O Hf O O O O La O O O La O Mg La Mg O O La O O La O O La", "tags": "0011110000011011100100011010011000111010011111001101010011111000110111101221211111121212122121112112222112212112212122121212211112221222112122211111111111111111111", "positions_angstrom": [[3.377, 3.662, 5.838], [4.443, 4.417, 6.822], [7.437, 6.869, 8.803], [7.044, 3.123, 12.927], [0.66, 3.281, 11.978], [4.855, 6.057, 12.665], [4.053, 10.207, 8.287], [3.452, 9.07, 7.284], [10.32, 10.194, 5.652], [0.429, 7.787, 6.935], [9.6, 4.135, 7.15], [0.318, 8.868, 13.603], [5.004, 0.296, 9.483], [0.727, 4.237, 5.194], [4.425, 4.475, 12.516], [4.579, 10.146, 10.89], [1.89, 0.512, 14.695], [1.226, 7.245, 8.283], [0.24, 4.218, 8.268], [3.053, 4.063, 13.184], [5.361, 7.169, 6.766], [0.87, 9.965, 8.107], [9.397, 2.346, 5.161], [7.788, 6.961, 14.586], [0.715, 1.196, 10.055], [4.699, 8.564, 6.38], [7.289, 9.052, 11.023], [9.644, 3.925, 5.563], [10.428, 0.563, 8.782], [4.904, 8.721, 13.14], [8.251, 8.246, 8.698], [4.219, 6.012, 6.699], [7.773, 5.666, 7.794], [6.551, 6.678, 5.774], [0.486, 4.879, 12.305], [9.693, 5.448, 11.457], [10.354, 3.566, 9.643], [0.819, 9.331, 6.606], [7.915, 3.201, 14.29], [2.749, 7.837, 8.121], [1.814, 3.294, 6.041], [7.387, 6.352, 10.348], [9.452, 9.547, 14.081], [9.058, 7.05, 15.55], [7.142, 1.712, 12.206], [1.334, 7.49, 11.253], [6.019, 4.172, 6.429], [0.948, 5.666, 8.38], [7.787, 9.575, 9.587], [9.084, 10.513, 9.487], [9.992, 1.498, 7.528], [1.589, 5.914, 11.658], [1.41, 1.772, 5.63], [4.033, 3.246, 9.767], [2.364, 9.515, 6.156], [7.235, 5.285, 6.284], [5.48, 3.501, 13.343], [2.505, 2.982, 10.166], [0.759, 7.718, 9.75], [0.964, 2.726, 10.504], [8.144, 5.711, 11.699], [4.112, 3.984, 8.347], [5.928, 7.349, 8.294], [10.37, 1.303, 5.947], [7.409, 4.321, 11.897], [6.987, 8.369, 14.671], [1.483, 3.366, 7.639], [8.01, 6.711, 12.97], [2.737, 8.245, 11.459], [4.876, 1.894, 9.581], [4.62, 4.238, 10.896], [8.346, 4.826, 5.168], [3.478, 0.453, 14.418], [3.497, 5.378, 21.724], [10.496, 0.127, 21.721], [0.444, 2.109, 17.576], [6.995, 7.905, 21.534], [5.864, 3.73, 16.735], [7.992, 9.041, 18.464], [2.01, 5.331, 18.28], [5.216, 6.558, 19.853], [0.338, 4.424, 19.104], [1.448, 1.408, 19.828], [10.496, 3.904, 23.11], [0.254, 6.587, 17.607], [8.745, 2.61, 23.481], [8.728, 1.128, 19.893], [1.746, 1.24, 22.004], [3.181, 9.588, 18.444], [5.245, 7.862, 23.489], [3.497, 3.902, 23.106], [9.016, 1.45, 15.996], [5.248, 1.239, 22.004], [1.369, 2.061, 14.666], [3.306, 1.427, 17.032], [4.08, 5.614, 15.376], [3.495, 2.651, 21.52], [7.005, 0.15, 19.352], [6.708, 1.148, 17.686], [1.75, 5.05, 23.54], [3.496, 0.124, 21.718], [8.746, 6.496, 22.021], [1.745, 2.61, 23.474], [5.597, 9.05, 19.29], [7.164, 2.337, 15.977], [8.746, 10.307, 23.538], [10.497, 5.38, 21.728], [6.998, 7.518, 19.365], [10.495, 9.159, 23.116], [1.805, 0.461, 18.073], [0.223, 4.976, 13.89], [5.246, 2.609, 23.476], [10.489, 2.655, 21.523], [0.369, 6.089, 15.562], [5.247, 5.049, 23.539], [9.049, 5.291, 18.194], [10.487, 7.906, 21.535], [8.743, 7.864, 23.496], [5.41, 1.264, 19.931], [6.995, 2.653, 21.521], [0.342, 9.527, 18.385], [8.746, 1.243, 22.006], [5.056, 5.804, 17.068], [5.248, 6.491, 22.017], [6.998, 3.902, 23.109], [1.861, 6.819, 19.86], [9.439, 4.529, 16.341], [5.047, 7.847, 16.369], [5.099, 7.193, 14.471], [3.496, 9.158, 23.113], [6.998, 5.378, 21.726], [1.747, 10.305, 23.535], [10.218, 2.529, 19.439], [5.245, 10.305, 23.536], [1.743, 7.863, 23.488], [8.748, 5.051, 23.542], [3.682, 7.966, 19.421], [10.409, 2.843, 15.832], [6.996, 9.157, 23.115], [1.585, 4.559, 16.37], [1.746, 6.492, 22.018], [6.997, 0.125, 21.721], [3.494, 7.903, 21.532], [8.861, 6.683, 19.81], [1.265, 10.345, 16.028], [4.998, 7.743, 10.999], [6.159, 1.005, 15.039], [0.957, 7.811, 14.68], [6.623, 5.944, 15.058], [3.573, 3.239, 15.309], [6.499, 10.367, 8.977], [10.628, 7.867, 19.457], [7.212, 10.181, 13.12], [3.392, 9.879, 12.567], [3.845, 4.427, 18.216], [3.334, 6.818, 17.82], [4.8, 10.242, 16.591], [7.056, 6.049, 17.955], [0.171, 8.137, 12.177], [5.8, 3.323, 19.177], [1.418, 10.101, 13.374], [8.378, 3.56, 18.822], [9.489, 9.494, 16.57]]}, "run_times": ["melt and quench of 2 cells with the learned potential PET-MAD, 64 runs (163 atoms): 2,056 to 5,463 s each on 4 vCPUs (AMD EPYC, Intel Xeon).", "r²SCAN relaxation, 126 runs (163 atoms): 130 to 1,142 s each on 16 vCPUs (AMD EPYC, Intel Xeon).", "HSE06 single point, 4 runs (163 atoms): 418 to 1,018 s each on 16 vCPUs (AMD EPYC, Intel Xeon)."]}